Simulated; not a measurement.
{"formula": "SrIrAl5", "space_group": "P4/mmm", "property": "plasma frequency and Fermi velocity", "method": {"name": "r²SCAN", "program": "The DFT code and BoltzTraP2 26.3.1", "known_error": "In our tests on 28 metals, its plasma frequencies missed the measured ones by 13% in the median and were mostly too high, most of all in the magnets Fe and FeSn, at 1.7 and 2.6 times the measured."}, "notes": ["BoltzTraP2 interpolated the bands from 147 irreducible k-points. The sums over the Fermi surface are at 300 K, without spin–orbit coupling. The plasma frequency is Drude's, unscreened. All electrons are taken to have one mean free path λ, which isn't calculated. Correlations that make electrons heavier are left out."], "values": {"plasma_frequency_eV": 4.55, "rms_fermi_velocity_1e5_m_per_s": 7.44, "resistivity_times_mean_free_path_1e-16_ohm_m2": 18.3, "lowest_plasma_frequency_eV": 3.52, "highest_plasma_frequency_eV": 4.98, "resistivity_times_mean_free_path_along_best_axis_1e-16_ohm_m2": 15.1, "resistivity_times_mean_free_path_along_worst_axis_1e-16_ohm_m2": 31.3}, "structure": {"cell": {"a": 4.376, "c": 7.061}, "sites": [["Sr", "1a", 0, 0, 0], ["Ir", "1b", 0, 0, 0.5], ["Al", "1c", 0.5, 0.5, 0], ["Al", "4i", 0, 0.5, 0.3127]], "relaxed_in": "r²SCAN", "starting_structure": "a calculated one from the Alexandria database"}, "ground_state": {"method": "r²SCAN", "program": "dft", "energy_above_hull_meV_per_atom": 141, "magnetic_order": "none"}, "notes_on_the_results": {"notes": ["The plasma frequency is 4.98 eV in the ab plane and 3.52 along c, with a root mean square of 4.55. On their own k-mesh, these sums have 0.28 states per eV and atom at the Fermi level.", "The resistivity times λ is 15.1 × 10⁻¹⁶ Ω m² in the ab plane and 31.3 along c, with a harmonic mean of 18.3."]}, "run_times": {"this_property": ["r²SCAN single point with band energies, 2 runs (7 atoms, 384 k-points): 12 s (bands at 72 k-points) and 17 s (bands at 147 k-points) on 4 vCPUs (Intel Xeon).", "r²SCAN single point with band energies (7 atoms, 384 k-points, bands at 320 k-points): 6 s on 16 vCPUs (AMD EPYC).", "BoltzTraP2, band interpolation and Boltzmann transport, 2 runs (7 atoms, 4 bands): 8 s (147 irreducible k-points) and 10 s (72 irreducible k-points) on 4 vCPUs (Intel Xeon).", "Together these used 4.7 vCPU-minutes."]}}